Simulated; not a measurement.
{"formula": "Ba2Pt3NbO12", "space_group": "C2", "property": "Bader charges", "method": {"name": "r²SCAN, with Bader's analysis of the density", "program": "our DFT code", "known_error": "In our tests on over 100 crystals, our DFT code's and VASP's mean charges of an element differed by 0.01 e in the median, and by about 0.3 e at most, in perchlorates, where our DFT code's match a calculation with all the electrons."}, "notes": ["Sites are numbered by element in the order of the structure's list, and are given only where an element's atoms differ by 0.05 e or more.", "A Bader charge is not an oxidation state: in a salt it's usually smaller, and in an alloy it also counts how the atoms share the space.", "Our own script averages the atoms' charges, and gives any maximum of the density on a bond between two like atoms of a non-metal or metalloid to those atoms.", "Electrons between the atoms, as in an electride, count as an atom's unless the density has a maximum there.", "The values leave out spin–orbit coupling.", "The remaining notes are on the crystal's structure and ground state.", "Without a U, r²SCAN can turn an insulating oxide or halide with moments into a metal.", "The magnetic orders were compared without spin–orbit coupling, which is strong on Pt, and can change which is lowest.", "r²SCAN can give a metal moments that are too large, or that the real one lacks, and can choose the wrong order."], "caution": "The crystal's structure or ground state is in some doubt; see the notes after the results.", "structure": {"cell": {"a": 12.188, "b": 7.095, "c": 7.31, "beta": 124.23}, "sites": [["Ba", "4c", 0.1093, 0, 0.356], ["Pt", "2a", 0, 0.58, 0], ["Pt", "4c", 0.2478, 0.8353, 0.9889], ["Nb", "2b", 0, 0.5684, 0.5], ["O", "4c", 0.0804, 0.5953, 0.3255], ["O", "4c", 0.1164, 0.7954, 0.0582], ["O", "4c", 0.1183, 0.7959, 0.6698], ["O", "4c", 0.1203, 0.371, 0.0741], ["O", "4c", 0.1299, 0.3921, 0.6937], ["O", "4c", 0.1699, 0.086, 0.9223]], "relaxed_in": "r²SCAN", "starting_structure": "a calculated one from the Alexandria database"}, "values": {"mean_charges_e": {"Ba": 1.69, "Pt": 1.88, "Nb": 2.86, "O": -0.99}, "charges_of_unlike_sites_e": {"Pt1": 1.85, "Pt2": 1.9, "O1": -1.12, "O2": -0.94, "O3": -1.13, "O4": -0.8, "O5": -1.09, "O6": -0.87}, "mean_basin_volumes_Å3": {"Ba": 28.3, "Pt": 11.8, "Nb": 9.0, "O": 13.4}}, "ground_state": {"method": "r²SCAN", "program": "our DFT code", "energy_above_hull_meV_per_atom": 103, "magnetic_order": "ferromagnetic", "kind_of_order_is_decided_in_this_method": false}, "notes_on_the_results": {"notes": ["The remaining notes are on the crystal's structure and ground state.", "The crystal's relaxation began in space group R-3m with 18 atoms in the primitive cell, and didn't keep that symmetry.", "The magnetic order is undecided, since the lowest states are too close to rank with confidence.", "Spin–orbit coupling takes the ground state's density of states at the Fermi level from 0.19 to 0.25 per eV per atom."]}, "run_times": {"this_property": ["Our DFT code, r²SCAN single point with Bader charges (36 atoms, 256 k-points, spin-polarised): 9.3 min on 16 vCPUs (Intel Xeon)."]}}